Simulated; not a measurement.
{"formula": "Li6Pt2O7", "space_group": "P-1", "property": "refractive index and optical absorption", "method": {"name": "r²SCAN by independent particles, moved to HSE06's gap, without excitons, local fields, phonons or spin–orbit coupling", "program": "dft", "known_error": "In our tests on 54 crystals with direct gaps over 1.2 eV, it missed the refractive index measured below the gap by 3% on average, while Abbe numbers were about a quarter too high, and absorption near the edge was often only half the measured."}, "notes": ["If p, d or f levels of Pt form a band edge, spin–orbit coupling mixes them, which can brighten a weak or forbidden transition, though not one that parity forbids.", "If this gap lies between the filled and the empty d levels of Pt, excitations within that shell can absorb light far below it.", "The onsets share the error of HSE06's gap. We have no test on such crystals, and in our tests on nine compounds of Pd, Pt or Ir without moments, none an oxide, fluoride or chloride, HSE06 missed the measured gap by 0.3 eV on average, either way.", "Coordinates of k are in the reciprocal axes of the conventional cell.", "The remaining notes are on the crystal's structure and ground state.", "In our tests on compounds of Rh, Ir, Pd, Pt or Au with oxygen or a halogen, the gap in r²SCAN was typically 30 to 50% narrower than HSE06's, which may itself be too wide."], "values": {"refractive_index_at_long_wavelengths": 2.17, "electronic_permittivity": 4.7, "refractive_index_at_589_nm": 2.27, "refractive_index_at_589_nm_by_polarisation": {"at 14° from c": 2.16, "at 40° from b": 2.26, "at 47° from a": 2.4}, "birefringence_at_long_wavelengths": 0.183, "birefringence_at_589_nm": 0.236, "abbe_number": 13, "onset_of_direct_absorption_at_1_per_μm_eV": 3.09, "onset_above_band_gap_eV": 0.13, "onset_of_direct_absorption_at_10_per_μm_eV": 3.27, "direct_absorption_at_589_nm_per_μm": 0, "efficiency_of_an_ideal_solar_cell_0.5_μm_thick_by_direct_absorption_percent": 3.4}, "structure": {"cell": {"a": 5.107, "b": 5.181, "c": 5.845, "alpha": 72.42, "beta": 89.21, "gamma": 79.67}, "sites": [["Li", "2i", 0.1287, 0.3048, 0.6867], ["Li", "2i", 0.1375, 0.2711, 0.1702], ["Li", "2i", 0.4243, 0.7233, 0.5536], ["Pt", "2i", 0.3684, 0.7523, 0.0646], ["O", "1a", 0, 0, 0], ["O", "2i", 0.237, 0.5159, 0.3654], ["O", "2i", 0.2752, 0.5084, 0.8768], ["O", "2i", 0.49, 0.9954, 0.2394]], "relaxed_in": "r²SCAN", "starting_structure": "a calculated one from the Open Quantum Materials Database"}, "ground_state": {"method": "r²SCAN", "program": "dft", "energy_above_hull_meV_per_atom": 52, "magnetic_order": "none"}, "notes_on_the_results": {"notes": ["Every transition is moved up by 1.35 eV, which makes the least direct gap 3.09 eV, as in HSE06. The band gap in HSE06 is 2.96 eV, and without phonons nothing is absorbed between the two.", "The transition across r²SCAN's least direct gap, at a point near k = (−0.41, 0.19, 0.22), is weak: its Kane energy 2|p|²/m is 0.05 eV, as a mean over polarisations. No transition at that point up to 3.0 eV higher has a mean Kane energy of 1 eV.", "The polarisations' onsets lie close together: their spread, from where one reaches 1 per μm to where all do, is 0.04 eV.", "Up to 10 eV, the mean ε₂, smoothed by 0.1 eV, has peaks of 2.1 at 3.4 eV and 7.9 at 6.3 eV.", "Sunlight (AM1.5G) offers 2.1 mA/cm² above the band gap of 2.96 eV, of which a film 500 nm thick on a mirror, with no reflection at its front, absorbs 1.4 by direct transitions. With only the radiative loss of a perfect absorber with that gap, a film's efficiency would be 3.4%."]}, "run_times": {"this_property": ["HSE06 single point with band energies (15 atoms, 75 k-points, bands at 12 k-points): 21 s on 16 vCPUs (Intel Xeon).", "r²SCAN single point with independent-particle optics (15 atoms, 120 k-points, 60-point k-mesh for the optics, 95 bands, k·p interpolation between the k-points): 2.4 min on 4 vCPUs (Intel Xeon).", "r²SCAN single point with independent-particle optics (15 atoms, 120 k-points, 1 k-point for the optics, 30 empty bands): 50 s on 4 vCPUs (Intel Xeon).", "Together these used 18 vCPU-minutes."]}}